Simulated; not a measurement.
{"formula": "MoBr3", "space_group": "Pmmn", "property": "a calculation that gave no result", "of": "relaxed structure and ground state", "method": {"name": "OFR2", "program": "VASP 6.6.1", "in_general": "The crystal is relaxed with density functional theory in VASP, a plane-wave PAW code, using OFR2, a meta-GGA functional that takes the density's Laplacian in place of the orbitals' kinetic energy, with spin. DFT starts from a learned potential's guess (PET-MAD or PET-OMat) where that lies near the starting structure, and from the starting structure too where the guess goes far. A few collinear magnetic orders are tried wherever a moment survives, and the relaxation keeps the starting symmetry unless such an order lowers it. All this is at 0 K, for perfectly ordered crystals, without zero-point energy, spin–orbit coupling, a Hubbard U or long-range dispersion forces. VASP gives the energies, forces and stresses, and our own optimiser moves the atoms and the cell, with the stress corrected for the finite cutoff. In our tests 14 of 17 magnets with up to four atoms gave a result, for 4 to 38 core-hours each, and most larger ones hadn't after three hours on 16 CPUs. Its stress missed its energy's slope by enough to move the volumes of elemental H, Mn and Fe by 4 to 5%, and its forces on Zr were noisy by up to 0.08 eV/Å. Two elements that it doesn't take here converged in it to energies that seem too low by over 0.1 eV per atom, and a compound could do the same."}, "notes": ["Its times may leave out other runs that it had begun."], "structure": {"relaxed_in": null, "starting_structure": "a measured one from the Crystallography Open Database", "before_relaxation": {"space_group": "Pmmn", "origin_choice": 2, "cell": {"a": 6.077, "b": 11.442, "c": 6.605}, "sites": [["Mo", "4f", 0.0135, 0.25, 0.2461], ["Br", "2a", 0.25, 0.25, 0.9273], ["Br", "2b", 0.25, 0.75, 0.4427], ["Br", "4e", 0.25, 0.0896, 0.4069], ["Br", "4e", 0.25, 0.5955, 0.9082]]}}, "notes_on_the_results": {"notes": ["The electrons settled in another state when the bands were calculated."]}, "run_times": {"this_calculation": ["VASP, OFR2 single point, 12 runs (16 atoms, light settings): from 2.9 min (24 k-points) to 21 min (32 k-points, spin-polarised) on 4 vCPUs, summing to 93 min.", "VASP, OFR2 single point, 26 runs: from 3.2 min (16 atoms, 24 k-points, spin-polarised, light settings) to 20 min (32 atoms, 12 k-points, spin-polarised, light settings) on 16 vCPUs, summing to 4.5 h.", "The learned potential PET-OMat, finite-difference Hessian to precondition DFT's relaxation, 21 runs: from 7 s (16 atoms) to 20 s (32 atoms) on 4 vCPUs, summing to 3.6 min.", "VASP, OFR2 relaxation, 12 runs (16 atoms): from 5.7 min (48 k-points, 3 steps) to 3.6 h (48 k-points, spin-polarised, 10 steps) on 16 vCPUs, summing to 21 h.", "VASP, OFR2 relaxation, 8 runs (spin-polarised): from 2.4 h (16 atoms, 75 k-points, 8 steps) to 6.3 h (32 atoms, 32 k-points, 7 steps) on 32 vCPUs, summing to 29 h.", "VASP, OFR2 relaxation, with its SCF unconverged, 4 runs (16 atoms, spin-polarised): from 74 min (48 k-points) to 5.6 h (18 k-points) on 16 vCPUs, summing to 17 h.", "VASP, check of an input that wasn't run, unfinished, 3 runs: 1 s each on 16 vCPUs, summing to 3 s.", "VASP, OFR2 single point with band energies, 3 runs (16 atoms, 48 k-points, bands at 88 k-points, spin-polarised): 16 to 17 min each on 16 vCPUs (AMD EPYC), summing to 50 min.", "Together these used 1644 vCPU-hours."]}}